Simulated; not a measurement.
{"formula": "RbCeNiS3", "space_group": "Cmcm", "property": "magnetic ground state among collinear orders", "method": {"name": "r²SCAN+rVV10", "program": "dft", "known_error": "On insulators without a U in our tests, it told rightly whether a magnet has a net moment or is an antiferromagnet in 124 of 135, missed measured ordered moments by 0.4 μB on average, and gave an order to 9 of 22 that really have none. Its competing phases and elements may have used any of our builds. Put on one zero, their energies agreed within 0.13 meV per atom in nine of ten, but about one magnetic run in fifty ended in another state."}, "notes": ["The moments are spins alone, and a site's is that within a sphere whose radius is about 0.4 of its atom's shortest bond.", "A label such as S2 counts that element's sites, in the structure's order.", "r²SCAN leaves the 4f electron of trivalent Ce at the Fermi level, which can make an insulator a metal. A partly filled 4f shell has several states in r²SCAN, and a calculation can end in one that is up to 0.1 eV per atom above the lowest.", "r²SCAN's large moments can open a gap in a chalcogenide or pnictide of Fe, Co or Ni that is really a metal, as FeSe is, though a real gap may also be over twice as wide."], "caution": "Some of these results are doubtful; see the notes after them.", "values": {"magnetic_order": "antiferromagnetic", "kind_of_order_is_decided_in_this_method": false, "net_moment_μB_per_formula_unit": 0.0, "site_moments_μB": {"Ni": [0.87, -0.87], "S2": [0.03, -0.03]}, "list_of_orders": [{"order": "spins opposed in none of the Ni–Ni pairs at 4.03 Å, none at 5.37 Å and all at 7.27 Å", "energy_meV_per_magnetic_atom": -0.2}, {"order": "parallel spins", "energy_meV_per_magnetic_atom": 0}, {"order": "the ground state's order (spins opposed in all of the Ni–Ni pairs at 4.03 Å, all at 5.37 Å and half at 7.27 Å)", "energy_meV_per_magnetic_atom": 1.1}, {"order": "spins opposed in all of the Ni–Ni pairs at 4.03 Å, half at 5.37 Å and half at 7.27 Å", "energy_meV_per_magnetic_atom": 4.5}]}, "structure": {"cell": {"a": 4.025, "b": 13.964, "c": 10.541}, "sites": [["Rb", "4c", 0, 0.2612, 0.25], ["Ce", "4a", 0, 0, 0], ["Ni", "4c", 0, 0.536, 0.25], ["S", "4c", 0, 0.9528, 0.25], ["S", "8f", 0, 0.3774, 0.5673]], "relaxed_in": "r²SCAN+rVV10", "starting_structure": "a calculated one from the Alexandria database"}, "ground_state": {"method": "r²SCAN+rVV10", "program": "dft", "energy_above_hull_meV_per_atom": 28}, "notes_on_the_results": {"notes": ["By their coarse meshes of k-points, the list's energies can be several meV off.", "The magnetic order is undecided, since the lowest states are too close to rank with confidence. One of them has a net moment of 1.0 μB per formula unit, and the values are for another. Spins are opposed in all of the Ni–Ni pairs at 4.02 Å and in all at 5.37 Å. The spins form alternating (112) layers, 3.1 Å apart.", "This is the lowest state found from 11 collinear starts. The list's distances and energies, per Ni, are from rougher runs with fewer k-points, on the structure relaxed from parallel spins. With the two compared states relaxed and with the full k-points, this state lies 0.3 meV per Ni below parallel spins. The order that is lowest in the list has no final run to set against this one, so the pattern of the opposed spins is in doubt. The gap depends on the order: in r²SCAN+rVV10 and on the same k-points, another state, with a net moment of 1.0 μB per formula unit, has a gap that is 0.28 eV narrower. The list leaves out further states, from +5.1 up.", "Its Ce comes out tetravalent, with no moment, which is doubtful in a compound without N, O, F or Cl: in our tests Ce was trivalent in all 30 such compounds that had a gap and a measured structure, though most of their formulas ask for that. So the real crystal, if it exists, may have moments on Ce, and then a narrower gap or none, whatever the method's usual error."]}}